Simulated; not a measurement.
{"formula": "La2Ni2I", "space_group": "P-6m2", "property": "electric field gradients and quadrupole couplings", "method": {"name": "r²SCAN+rVV10", "program": "our DFT code", "known_error": "In our tests on 74 crystals, 83 quadrupole couplings of various elements lay typically 10% from the measured ones, and within 25% four times in five, though small ones can be far off."}, "notes": ["The gradients are for atoms at rest. Vzz is the tensor's principal value of largest size. A coupling is the size of eQVzz/h, for the isotope's tabulated quadrupole moment Q (Stone, IAEA, INDC(NDS)-0833, 2021). A site's number counts its element's sites in the structure's order.", "Spin–orbit coupling is left out, which can move the gradients at and beside I. In our tests it moved some heavy elements' by next to nothing, and Bi's in Bi₂Se₃ by over half."], "caution": "Some of these results are doubtful; see the notes after them.", "structure": {"cell": {"a": 4.097, "c": 8.808}, "sites": [["La", "2g", 0, 0, 0.209], ["Ni", "1c", "1/3", "2/3", 0], ["Ni", "1e", "2/3", "1/3", 0], ["I", "1d", "1/3", "2/3", 0.5]], "relaxed_in": "r²SCAN+rVV10", "starting_structure": "a calculated one from the Materials Project"}, "values": {"sites": {"La": {"Vzz_1e21_V_per_m2": -2.4, "asymmetry": 0.0, "isotope": "139La", "quadrupole_coupling_size_MHz": 11.9, "highest_NQR_line_MHz": 2.56}, "Ni1": {"Vzz_1e21_V_per_m2": 2.44, "asymmetry": 0.0, "isotope": "61Ni", "quadrupole_coupling_size_MHz": 9.56, "highest_NQR_line_MHz": 4.78}, "Ni2": {"Vzz_1e21_V_per_m2": 2.95, "asymmetry": 0.0, "isotope": "61Ni", "quadrupole_coupling_size_MHz": 11.5, "highest_NQR_line_MHz": 5.77}, "I": {"Vzz_1e21_V_per_m2": 11.2, "asymmetry": 0.0, "Vzz_axis": "along c", "isotope": "127I", "quadrupole_coupling_size_MHz": 187, "highest_NQR_line_MHz": 56.1}}}, "ground_state": {"method": "r²SCAN+rVV10", "program": "our DFT code", "energy_above_hull_meV_per_atom": 0, "magnetic_order": "none"}, "notes_on_the_results": {"notes": ["By Löwdin's projections, I's p orbital along the axis of Vzz holds 1.69 electrons, and the two across it 1.79 each on average. These counts move charge from anions to cations, so they compare only between sites with like neighbours, and to about 0.03 electron. In our tests an imbalance of under 0.2 electron followed the gradient poorly.", "The gradient at Ni1 and Ni2 is less sure than the known error says. In our repeats of gradients over 0.3 × 10²¹ V/m² that passed our other checks, our DFT code's and VASP's sizes differed by over a quarter at 17 of 48 sites of Ni and 12 of 44 of Ir, against 4% of all others.", "At La, Ni1 and Ni2, a coarser mesh of k-points may change the gradient by up to a quarter, or by 0.04 × 10²¹ V/m² where it is small."]}, "run_times": {"this_property": ["Our DFT code, r²SCAN+rVV10 single point with electric field gradients (5 atoms, 4,000 k-points): 27 s on 16 vCPUs (AMD EPYC).", "Our DFT code, r²SCAN+rVV10 single point with electric field gradients (5 atoms, 2,048 k-points): 43 s on 4 vCPUs (AMD EPYC).", "Our DFT code, r²SCAN+rVV10 single point (5 atoms, 864 k-points): 43 s on 4 vCPUs (AMD EPYC).", "Together these used 13 vCPU-minutes."]}}